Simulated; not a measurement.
{"formula": "Cs4Re6Se13", "space_group": "C2/c", "property": "refractive index and optical absorption", "method": {"name": "r²SCAN+rVV10 by independent particles, moved to HSE06's gap, without excitons, local fields, phonons or spin–orbit coupling", "program": "dft", "known_error": "In our tests on 54 crystals with direct gaps over 1.2 eV, it missed the refractive index measured below the gap by 3% on average, while Abbe numbers were about a quarter too high, and absorption near the edge was often only half the measured."}, "notes": ["If p, d or f levels of Re form a band edge, spin–orbit coupling mixes them, which can brighten a weak or forbidden transition, though not one that parity forbids, and can shrink the spread between polarisations.", "The onsets share the error of HSE06's gap. In our tests on 150 semiconductors to which it gave 1 to 4 eV, HSE06 missed the measured gap by 0.3 eV on average, and was up to about 1 eV too narrow in ionic ones.", "Coordinates of k are in the reciprocal axes of the conventional cell.", "The remaining notes are on the crystal's structure and ground state.", "The gap in r²SCAN+rVV10 is typically 20 to 30% too narrow, by our tests."], "caution": "Some of these results are doubtful; see the notes after them.", "values": {"refractive_index_at_long_wavelengths": 2.76, "electronic_permittivity": 7.59, "refractive_index_at_589_nm": 3.15, "refractive_index_at_589_nm_by_polarisation": {"along b": 3.09, "along a": 3.12, "perpendicular to the ab plane": 3.24}, "birefringence_at_long_wavelengths": 0.094, "birefringence_at_589_nm": 0.149, "abbe_number": null, "onset_of_direct_absorption_at_1_per_μm_eV": 2.13, "onset_above_band_gap_eV": 0.29, "onset_of_direct_absorption_at_10_per_μm_eV": 2.77, "direct_absorption_at_589_nm_per_μm": 0.51, "efficiency_of_an_ideal_solar_cell_0.5_μm_thick_by_direct_absorption_percent": 16.9}, "structure": {"cell": {"a": 10.295, "b": 17.848, "c": 14.195, "beta": 100.88}, "sites": [["Cs", "8f", 0.2003, 0.0185, 0.272], ["Cs", "8f", 0.2194, 0.3814, 0.4208], ["Re", "8f", 0.1341, 0.2163, 0.0751], ["Re", "8f", 0.1451, 0.2061, 0.8929], ["Re", "8f", 0.1532, 0.3389, 0.9772], ["Se", "4e", 0, 0.8617, 0.25], ["Se", "8f", 0.0079, 0.4607, 0.9308], ["Se", "8f", 0.0486, 0.1802, 0.3337], ["Se", "8f", 0.0544, 0.2612, 0.5549], ["Se", "8f", 0.13, 0.0886, 0.9931], ["Se", "8f", 0.144, 0.3436, 0.1539], ["Se", "8f", 0.1665, 0.3237, 0.8019]], "relaxed_in": "r²SCAN+rVV10", "starting_structure": "a calculated one from the Materials Project"}, "ground_state": {"method": "r²SCAN+rVV10", "program": "dft", "energy_above_hull_meV_per_atom": 0, "magnetic_order": "none"}, "notes_on_the_results": {"notes": ["Every transition is moved up by 0.58 eV, which makes the least direct gap 1.84 eV, as in HSE06. That is also its band gap.", "The transition across r²SCAN+rVV10's least direct gap, at the zone-boundary point k = (0, 1, 0), is weak: its Kane energy 2|p|²/m is 0.02 eV, as a mean over polarisations. The first transition at that point whose mean Kane energy is 1 eV or more lies 1.23 eV higher.", "Some polarisation reaches 1 per μm at 2.10 eV, and at 2.23 eV all of them do, a spread of 0.13 eV. The first polarisation lies along b and the last at 42° from a, 90° apart.", "Up to 9 eV, the mean ε₂, smoothed by 0.1 eV, has peaks of 9.5 at 3.7 eV and 9.9 at 5.3 eV.", "Light of 589 nm lies above the direct gap, so the index there is the real part of a complex one, which we haven't tested and which can change fast with the wavelength. The mean index rises by 0.3569 from 656 to 486 nm, for an Abbe number of 6.0, which doesn't count, since the crystal absorbs at or near those wavelengths.", "Sunlight (AM1.5G) offers 18.5 mA/cm² above the band gap of 1.84 eV, of which a film 500 nm thick on a mirror, with no reflection at its front, absorbs 12.0. With only the radiative loss of a perfect absorber with that gap, a film's efficiency would be 16.9%.", "Spin–orbit coupling, which is left out, narrows the least direct gap by 0.05 eV, and may move the onsets by as much."]}, "run_times": {"this_property": ["HSE06 single point with band energies (46 atoms, 3 k-points, bands at 5 k-points): 2.0 min on 32 vCPUs (Intel Xeon).", "r²SCAN+rVV10 single point with independent-particle optics (46 atoms, 18 k-points, 620 bands, k·p interpolation between the k-points): 3.3 min on 16 vCPUs (Intel Xeon).", "r²SCAN+rVV10 single point with independent-particle optics (46 atoms, 18 k-points, 1 k-point for the optics, 130 empty bands): 1.9 min on 16 vCPUs (Intel Xeon).", "Together these used 2.4 vCPU-hours."]}}